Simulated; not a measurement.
{"formula": "BaCu4Si2", "space_group": "Cmmm", "property": "orbital make-up of the electronic states", "method": {"name": "r²SCAN, with Löwdin's projections of the states", "program": "our DFT code", "known_error": "In our tests on 61 crystals, our DFT code and VASP agreed within 0.05 eV on a centre and 1 point on a share nine times in ten, but another choice of orbitals often changes a share by 10 to 60% of itself, and typically moves a centre by 0.1 eV, or by 0.3 for an early metal's d and 0.7 for a metal's p."}, "notes": ["Our DFT code projects the states on free atoms' orbitals, made orthogonal by Löwdin's method, and our own script averages over energy, so counts and shares are approximate.", "A shell's centre is the mean energy of the middle 80% of its filled states, over all its element's atoms, and its marks are the means around their 10% and 90% points. Its count includes its share of the bonds, so a formally empty shell has one too.", "Energies are from the Fermi level, and states are counted down to −12 eV, or −17 for Ba 5p and Si 3p. A shell may have gaps between its marks, so its centre is a mean and needn't be a level. Weight in a distant band can pull a mark far out, and the centre too.", "Densities of states are of both spins, and are converged to about 5%, except beside narrow peaks and in dips. Those at the Fermi level are averaged over about 0.1 eV, so beside a steep edge they take in its tail.", "The rest of the states lies in shells that aren't named, such as most elements' outer s, or in no orbital, as between the atoms. Most metals' empty p shells aren't projected on, so their neighbours' counts and shares take in part of that weight.", "The empty d shell of Ba is projected on for the shares, and not for the counts.", "The d shell of Ba is wide enough to take in part of the neighbours' states, so its weight at the Fermi level can be too high.", "These states are calculated without spin–orbit coupling, which would split Ba 5p."], "structure": {"cell": {"a": 4.132, "b": 14.507, "c": 4.182}, "sites": [["Ba", "2a", 0, 0, 0], ["Cu", "4i", 0, 0.3018, 0], ["Cu", "4j", 0, 0.2006, 0.5], ["Si", "4j", 0, 0.374, 0.5]], "relaxed_in": "r²SCAN", "starting_structure": "a calculated one from the Alexandria database"}, "values": {"filled_shells": {"Ba 5p": {"electrons_per_atom": 6.0, "centre_eV": -13.44, "lower_mark_eV": -13.7, "upper_mark_eV": -12.6}, "Cu 3d": {"electrons_per_atom": 9.7, "centre_eV": -3.35, "lower_mark_eV": -4.6, "upper_mark_eV": -2.2}, "Si 3p": {"electrons_per_atom": 3.6, "centre_eV": -2.83, "lower_mark_eV": -6.0, "upper_mark_eV": -0.5}}, "states_at_the_fermi_level_per_eV_per_atom": 0.39, "mean_states_per_eV_per_atom_in_ranges_from_the_fermi_level": {"−1.5 to 0 eV": 0.41, "−0.3 to 0 eV": 0.38, "0 to 0.3 eV": 0.39, "0 to 1.5 eV": 0.34}, "shares_at_the_fermi_level_percent": {"Si 3p": 44, "Cu 3d": 18, "Ba 5d": 15, "the rest": 23}, "states_at_the_fermi_level_per_eV_per_atom_of_its_element": {"Ba 5d": 0.42, "Cu 3d": 0.12, "Si 3p": 0.59}}, "ground_state": {"method": "r²SCAN", "program": "our DFT code", "energy_above_hull_meV_per_atom": 79, "magnetic_order": "none"}, "notes_on_the_results": {"notes": ["Within 1.5 eV of the Fermi level the density of states, per eV and atom and averaged over about 0.1 eV, is highest (0.55) at the lower end of that range. Within 1.5 eV of the Fermi level it is lowest (0.31) at +1.10 eV."]}, "run_times": {"this_property": ["Our DFT code, r²SCAN single point with density of states, 2 runs (7 atoms, 9×9×9 k-mesh, 4,624-point k-mesh for the density of states): 57 to 64 s each on 16 vCPUs (Intel Xeon).", "Of these, the runs added for the analysis of the shells (methods run: r²SCAN) used 17 vCPU-minutes.", "Of these, the runs added for the analysis of the Fermi level (methods run: r²SCAN) used 15 vCPU-minutes.", "A calculation may also rest on runs that weren't added for it."]}}